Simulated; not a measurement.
{"formula": "Cs2MnNpO6", "space_group": "I4/mmm", "property": "Bader charges", "method": {"name": "r²SCAN+U (U = 1.7 eV on Mn and 1 eV on Np), with Bader's analysis of the density", "program": "our DFT code", "known_error": "In our tests on over 100 crystals, our DFT code's and VASP's mean charges of an element differed by 0.01 e in the median, and by about 0.3 e at most, in perchlorates, where our DFT code's match a calculation with all the electrons."}, "notes": ["Sites are numbered by element in the order of the structure's list, and are given only where an element's atoms differ by 0.05 e or more.", "A Bader charge is not an oxidation state: in a salt it's usually smaller, and in an alloy it also counts how the atoms share the space.", "Our own script averages the atoms' charges, and gives any maximum of the density on a bond between two like atoms of a non-metal or metalloid to those atoms.", "The values leave out spin–orbit coupling.", "The remaining notes are on the crystal's structure and ground state.", "In our tests on oxides, the gap in r²SCAN with a U missed measured ones by 0.5 eV on average, and was about as often too wide as too narrow.", "With spin–orbit coupling a gap in r²SCAN+U is usually too narrow, so it needn't be nearer the real one than the gap without.", "r²SCAN+U can choose the wrong magnetic order, or give one to a crystal that really has none."], "values": {"mean_charges_e": {"Cs": 0.87, "Mn": 1.75, "Np": 2.95, "O": -1.07}, "charges_of_unlike_sites_e": {"O1": -0.99, "O2": -1.12}, "mean_basin_volumes_Å3": {"Cs": 30.7, "Mn": 11.9, "Np": 13.2, "O": 14.7}}, "structure": {"cell": {"a": 5.669, "c": 10.88}, "sites": [["Cs", "4d", 0, 0.5, 0.25], ["Mn", "2a", 0, 0, 0], ["Np", "2b", 0, 0, 0.5], ["O", "4e", 0, 0, 0.3294], ["O", "8h", 0.2362, 0.2362, 0]], "relaxed_in": "r²SCAN+U (U = 1.7 eV on Mn and 1 eV on Np)", "starting_structure": "a calculated one from the Alexandria database"}, "ground_state": {"method": "r²SCAN+U", "program": "our DFT code", "energy_above_hull_meV_per_atom": 169, "magnetic_order": "antiferromagnetic"}, "run_times": {"this_property": ["Our DFT code, r²SCAN+U single point with Bader charges (20 atoms, 128 k-points, spin-polarised): 47 s on 16 vCPUs (Intel Xeon)."]}}